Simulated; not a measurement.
{"formula": "C4H14Cl4N2Sn", "space_group": "P2_1/c", "property": "Bader charges", "method": {"name": "r²SCAN+rVV10, with Bader's analysis of the density", "program": "our DFT code", "known_error": "In our tests on over 100 crystals, our DFT code's and VASP's mean charges of an element differed by 0.01 e in the median, and by about 0.3 e at most, in perchlorates, where our DFT code's match a calculation with all the electrons."}, "notes": ["Sites are numbered by element in the order of the structure's list, and are given only where an element's atoms differ by 0.05 e or more.", "A Bader charge is not an oxidation state: in a salt it's usually smaller, and in an alloy it also counts how the atoms share the space.", "Our own script averages the atoms' charges, and gives any maximum of the density on a bond between two like atoms of a non-metal or metalloid to those atoms.", "The values leave out spin–orbit coupling.", "The remaining notes are on the crystal's structure and ground state.", "In a crystal of molecules, the gap in r²SCAN+rVV10 was typically 35 to 45% narrower than by G₀W₀ in our tests."], "structure": {"cell": {"a": 6.266, "b": 7.982, "c": 11.914, "beta": 110.12}, "sites": [["N", "4e", 0.2966, 0.1728, 0.071], ["H", "4e", 0.1518, 0.0993, 0.598], ["H", "4e", 0.1522, 0.1305, 0.4498], ["H", "4e", 0.3451, 0.1941, 0.2539], ["H", "4e", 0.3928, 0.1354, 0.0212], ["H", "4e", 0.4098, 0.0802, 0.5676], ["H", "4e", 0.4028, 0.7161, 0.283], ["H", "4e", 0.4736, 0.015, 0.2146], ["Sn", "2a", 0, 0, 0], ["C", "4e", 0.2485, 0.1472, 0.5445], ["C", "4e", 0.4376, 0.1478, 0.1979], ["Cl", "4e", 0.0111, 0.0695, 0.8034], ["Cl", "4e", 0.2773, 0.7223, 0.5175]], "relaxed_in": "r²SCAN+rVV10", "starting_structure": "a measured one from the Crystallography Open Database"}, "values": {"mean_charges_e": {"N": -1.16, "H": 0.12, "Sn": 2.16, "C": 0.27, "Cl": -0.64}, "charges_of_unlike_sites_e": {"H1": 0.07, "H2": 0.07, "H3": 0.06, "H4": 0.43, "H5": 0.05, "H6": 0.07, "H7": 0.05}, "mean_basin_volumes_Å3": {"N": 10.1, "H": 6.0, "Sn": 12.2, "C": 9.0, "Cl": 31.9}}, "ground_state": {"method": "r²SCAN+rVV10", "program": "our DFT code", "energy_above_hull_meV_per_atom": 101, "magnetic_order": "none"}, "run_times": {"this_property": ["Our DFT code, r²SCAN+rVV10 single point with Bader charges (50 atoms, 72 k-points): 16 s on 16 vCPUs (AMD EPYC)."]}}